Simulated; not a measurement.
{"formula": "Mg3(BO3)2", "space_group": "Pnnm", "property": "point defect", "of": {"defect": "Si on B's site"}, "method": {"name": "HSE06 supercell at one k-point, with the atoms held where r²SCAN left them after a search in PBEsol, and corrected for its size", "program": "VASP 6.6.1, with our DFT code for the band gap and the permittivities, and pydefect 0.10.1 for the correction"}, "notes": ["Charges from +1 to −1 were calculated, in a supercell of 88 atoms whose images lie 10.0 Å apart. There, at one mean-value k-point, away from Γ, VASP relaxed eleven defect structures with PBEsol, and then, with r²SCAN, the best at each charge that the defect held. A relaxation stops, often at its first step in the second functional, once it is predicted to gain under 4 meV more in the first or 8 meV in the second, and that gain is counted. One that runs out of steps may have up to 50 meV left. The size correction (after Kumagai and Oba) uses a static permittivity of 7.0 to 7.4 by axis.", "Only the nearest neighbours are listed, so longer bonds may be left out.", "The remaining notes are on the crystal's structure and ground state.", "The gap in r²SCAN is typically 20 to 30% too narrow, by our tests."], "caution": "Some of these results are doubtful; see the notes after them.", "structure": {"cell": {"a": 4.499, "b": 5.39, "c": 8.411}, "sites": [["Mg", "2a", 0, 0, 0], ["Mg", "4f", 0, 0.5, 0.1867], ["B", "4g", 0.4539, 0.2555, 0], ["O", "4g", 0.2508, 0.6793, 0], ["O", "8h", 0.2019, 0.7044, 0.3609]], "relaxed_in": "r²SCAN", "starting_structure": "a measured one from the Crystallography Open Database"}, "values": {"host_band_gap_eV": 7.27, "stable_charges": [1, -1], "transition_levels": [{"charges": "+1/-1", "above_valence_band_eV": 5.31, "below_conduction_band_eV": 1.95}]}, "ground_state": {"method": "r²SCAN", "program": "our DFT code", "energy_above_hull_meV_per_atom": 0, "magnetic_order": "none"}, "notes_on_the_results": {"notes": ["VASP then ran HSE06 on three of the defect's structures and on the perfect cell, with the atoms held. Those are the states that were stable in r²SCAN or might become so, and the hybrid hasn't tested any other charge. The valence-band top is the perfect cell's highest level, moved by r²SCAN's step from its k-point to the true top, and the gap of 7.3 eV is HSE06's by our DFT code.", "As the Fermi level rises through the gap, the defect's charge goes from +1 to −1. (+1/−1) lies 5.31 eV above the valence-band top and 1.95 eV below the conduction-band bottom. It takes more than one electron at once (negative U), and there the charge 0 lies 0.31 eV higher.", "Counting from the valence-band top, the study from r²SCAN's energies, in the same gap, has (+1/−1) at 5.30 eV.", "At a charge of +1, it has 4 O at 1.59 to 1.70 Å, where B had 3 O at 1.39 Å, and lies 0.4 Å off the site. At a charge of −1, it has 3 O at 1.63 Å, where B had 3 O at 1.39 Å, and lies 0.4 Å off the site.", "HSE06 often makes so wide a gap too narrow, by a few tenths of an eV or, in the widest, by over 2 eV, so levels may lie further from one edge or both than is given, and one just inside the true gap may be missed."], "on_the_method": {"known_error": "Twenty donors' levels were 0.13 eV from measured ones on average, but the eight deeper than 0.1 eV were 0.3 off and the worst 1.2."}}, "run_times": {"this_property": ["Our DFT code, r²SCAN single point (22 atoms, 48 k-points): 7 s on 4 vCPUs (AMD EPYC).", "Our DFT code, HSE06 single point with band energies (22 atoms, 32 k-points, bands at 1 k-point): 38 s on 16 vCPUs (AMD EPYC).", "Our DFT code, r²SCAN single point with band energies (22 atoms, 108 k-points, bands at 4 k-points): 11 s on 4 vCPUs (AMD EPYC).", "Our DFT code, r²SCAN DFPT Γ-point phonons, permittivity and Born charges with their ground state (22 atoms, 48 k-points, further k-points of its own for the field's response): 25 s on 16 vCPUs (AMD EPYC).", "pydefect, finite-size charge corrections, 12 runs: 2 to 4 s each on 4 vCPUs, summing to 31 s.", "Its runs, timed or not, include those on the perfect crystal, and the semilocal search for the defect's structures."]}}